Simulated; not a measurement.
{"formula": "TlInSe2", "space_group": "I4/mcm", "property": "relaxed structure and ground state", "method": {"name": "r²SCAN", "program": "ABINIT 10.8.3", "in_general": "The crystal is relaxed with density functional theory in ABINIT, a plane-wave PAW code, using r²SCAN, a meta-GGA functional, with spin. DFT starts from a learned potential's guess (PET-MAD or PET-OMat) where that lies near the starting structure, and from the starting structure too where the guess goes far. A few collinear magnetic orders are tried wherever a moment survives, and the relaxation keeps the starting symmetry unless such an order lowers it. All this is at 0 K, for perfectly ordered crystals, without zero-point energy, spin–orbit coupling, a Hubbard U or long-range dispersion forces. ABINIT's PAW files are the JTH set, which was made with PBE.", "caveats": ["Spin–orbit coupling, which is left out, may narrow this gap. In our tests on 202 insulators with thallium, pooled over methods from PBE and r²SCAN to hybrids and G₀W₀, it took 0.15 eV off the gap in the median, and up to 1.0."]}, "values": {"volume_Å3_per_atom": 28.84, "density_g_per_cm3": 6.87, "formation_energy_eV_per_atom": -0.678, "band_gap_eV": 1.05, "least_direct_gap_eV": 1.05, "magnetic_order": "none"}, "structure": {"cell": {"a": 8.176, "c": 6.903}, "sites": [["Tl", "4a", 0, 0, 0.25], ["In", "4b", 0, 0.5, 0.25], ["Se", "8h", 0.1708, 0.6708, 0]], "relaxed_in": "r²SCAN", "starting_structure": "a measured one from the Crystallography Open Database", "before_relaxation": {"space_group": "I4/mcm", "cell": {"a": 8.064, "c": 6.833}, "sites": [["Tl", "4a", 0, 0, 0.25], ["In", "4b", 0, 0.5, 0.25], ["Se", "8h", 0.174, 0.674, 0]]}}, "measured": ["Measured at an unlisted temperature: a = 8.064 Å and c = 6.833 Å (Banys et al., Materials Letters 9, 269, 1990; COD 1537727). The relaxed volume is 3.9% larger. In the measured cell, the relaxed fractional coordinates put every atom within 0.04 Å of its measured place."], "notes_on_the_results": {"notes": ["Relaxed TlInSe₂: space group I4/mcm, 8 atoms in the primitive cell, 28.84 Å³ per atom, 6.87 g/cm³", "Neighbours: Tl has 2 Tl at 3.45 Å and 8 Se at 3.49 Å [TlSe₈ square antiprism]. In has 4 Se at 2.62 Å [InSe₄ tetrahedron, angles 98 to 116°]. Se has 2 In at 2.62 Å (82° apart) and 4 Tl at 3.49 Å. The shortest In–In distance is 3.45 Å.", "Formation energy: −0.678 eV per atom, from hcp Tl (space group P6_3/mmc), fcc In (space group Fm-3m) and trigonal Se (space group P3_121).", "Magnetism: no moments survive from a start with parallel spins.", "Band gap (r²SCAN): 1.05 eV, direct, at the zone-boundary point k = (1, 0, 0). Spin–orbit coupling, which is left out, may narrow this gap. In our tests on 202 insulators with thallium, pooled over methods from PBE and r²SCAN to hybrids and G₀W₀, it took 0.15 eV off the gap in the median, and up to 1.0. Here k is in the reciprocal axes of the conventional cell."]}, "run_times": {"this_calculation": ["ABINIT, r²SCAN single point (8 atoms, 3×3×3 k-mesh, spin-polarised, light settings): 1.9 min on 16 vCPUs (AMD EPYC).", "The learned potential PET-OMat, finite-difference Hessian to precondition DFT's relaxation, 2 runs (8 atoms): 8 to 9 s each on 4 vCPUs (AMD EPYC).", "ABINIT, r²SCAN relaxation, 2 runs (8 atoms, 3 steps): 4.0 min (3×3×3 k-mesh) and 7.5 min (5×5×5 k-mesh) on 16 vCPUs (AMD EPYC).", "ABINIT, r²SCAN single point with band energies (8 atoms, 45 k-points, bands at 39 k-points): 2.4 min on 16 vCPUs (AMD EPYC).", "Together these used 4.2 vCPU-hours."]}}